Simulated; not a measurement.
{"formula": "Li4RhSnO6", "space_group": "C2", "property": "relaxed structure and formation energy", "method": {"name": "r²SCAN", "program": "dft", "known_error": "On oxides and halides in our tests, it missed measured formation enthalpies by 0.07 eV per atom and volumes by 1% on average. Its competing phases and elements may have used any of our builds. Put on one zero, their energies agreed within 0.13 meV per atom in nine of ten, but about one magnetic run in fifty ended in another state."}, "notes": ["A learned potential took the relaxation's first steps, and DFT finished it. No distortion of lower symmetry was looked for, except any that an order of spins or orbitals brings, so the crystal may be unstable against one.", "The values with spin–orbit coupling rest on a further run, with no atom moved and the spins started along c. All the others leave it out.", "The hull is built from a list of measured and predicted phases of these elements, in the same method. Most of those were relaxed by a learned potential and then loosely by DFT, which in a few left the potential's cell as it was.", "In our tests the cohesive energies of 22 transition metals missed by 0.4 eV per atom on average, and a compound carries its elements' errors in proportion.", "A label such as Li1 counts that element's sites, in the structure's order.", "The formation energy is relative to bcc Li, fcc Rh, grey Sn and O₂ molecules.", "Our list of phases has no other structure of this formula, so none was compared.", "Its gap is called direct or indirect in the zone of the magnetic cell, which is twice as large as the crystal's primitive cell and folds its bands.", "The magnetic orders were compared without spin–orbit coupling, which is strong on Rh, and can change which is lowest.", "r²SCAN can choose the wrong magnetic order, or give one to a crystal that really has none."], "caution": "Some of these results are doubtful; see the notes after them.", "structure": {"cell": {"a": 5.222, "b": 9.022, "c": 5.132, "beta": 109.36}, "sites": [["Li", "2a", 0, 0, 0], ["Li", "2a", 0, 0.3035, 0], ["Li", "2a", 0, 0.6204, 0], ["Li", "2b", 0, 0.4769, 0.5], ["Rh", "2b", 0, 0.1422, 0.5], ["Sn", "2b", 0, 0.8056, 0.5], ["O", "4c", 0.2265, 0.9766, 0.7336], ["O", "4c", 0.247, 0.1462, 0.2627], ["O", "4c", 0.241, 0.2922, 0.7324]], "relaxed_in": "r²SCAN", "before_relaxation": {"source": "a calculated one from the Open Quantum Materials Database", "space_group": "C2", "cell": {"a": 5.216, "b": 9.046, "c": 5.12, "beta": 109.64}, "sites": [["Li", "2a", 0, 0, 0], ["Li", "2a", 0, 0.3182, 0], ["Li", "2a", 0, 0.636, 0], ["Li", "2b", 0, 0.4824, 0.5], ["Rh", "2b", 0, 0.1499, 0.5], ["Sn", "2b", 0, 0.8164, 0.5], ["O", "4c", 0.2331, 0.9862, 0.7407], ["O", "4c", 0.2432, 0.1537, 0.263], ["O", "4c", 0.2451, 0.3065, 0.7381]]}}, "values": {"formation_energy_eV_per_atom": -1.811, "energy_above_hull_meV_per_atom": 12, "cohesive_energy_eV_per_atom": 4.48, "band_gap_eV": 0.33, "gap_is_direct": false, "least_direct_gap_eV": 0.36, "density_g_per_cm3": 5.03, "volume_Å3_per_atom": 9.51, "magnetic_order": "antiferromagnetic", "kind_of_order_is_decided_in_this_method": true, "net_moment_μB_per_formula_unit": 0.0, "formation_energy_with_spin_orbit_eV_per_atom": -1.811, "band_gap_with_spin_orbit_eV": 0.32, "dimensions_of_bonding": 3, "is_polar": true, "nearest_neighbours_Å": {"Rh–O": 1.96, "Li–O": 2.02, "Sn–O": 2.06}, "neighbours": {"Li1": "6 O (2 at 2.02, 2 at 2.09 and 2 at 2.45 Å) [LiO₆ octahedron, uneven bonds, angles 80 to 98°]", "Li2, Li3 and Li4": "6 O at 2.07 to 2.25 Å [LiO₆ octahedron, angles 81 to 102°]", "Rh": "6 O (2 at 1.96, 2 at 2.03 and 2 at 2.05 Å) [RhO₆ octahedron, angles 85 to 93°]", "Sn": "6 O (2 at 2.06, 2 at 2.07 and 2 at 2.08 Å) [SnO₆ octahedron, angles 84 to 94°]", "O1 and O3": "1 Rh at 1.96 to 2.03 Å, 1 Sn at 2.07 to 2.08 Å and 4 Li at 2.07 to 2.45 Å", "O2": "4 Li at 2.02 to 2.19 Å, 1 Rh at 2.05 Å and 1 Sn at 2.06 Å"}, "shortest_distances_of_other_pairs_Å": {"Li–Li": 2.74, "Li–Rh": 2.87, "Li–Sn": 2.97, "Rh–Sn": 3.0}, "lowest_mixture_of_other_formulas": [{"formula": "Li2RhO3", "space_group": "C2/m", "share_of_atoms": 0.5, "formation_energy_eV_per_atom": -1.586, "structure_is_from": "the Materials Project"}, {"formula": "Li2SnO3", "space_group": "C2/c", "share_of_atoms": 0.5, "formation_energy_eV_per_atom": -2.061}], "energy_above_that_mixture_meV_per_atom": 12}, "notes_on_the_results": {"notes": ["Through their 6 O, Li1 to Li3 each share edges with 8 Li, 2 Rh and 2 Sn, and corners with 2 Li (Li–O–Li 171 to 175°), 2 Rh and 2 Sn. Through its 6 O, Li4 shares edges with 6 Li, 3 Rh and 3 Sn, and corners with 6 Li (Li–O–Li 171 to 175°). Through its 6 O, Rh shares edges with 9 Li and 3 Sn, and corners with 6 Li. Through its 6 O, Sn shares edges with 9 Li and 3 Rh, and corners with 6 Li.", "Without a U, the gap in r²SCAN of a compound with moments on an open d shell can be several times too narrow."]}, "run_times": {"relaxation_and_ground_state": ["The learned potential PET-MAD, first guess at the structure, which DFT may not use (12 atoms): 11 s on 4 vCPUs (AMD EPYC).", "r²SCAN single point, 9 runs (12 atoms): from 14 s (5×5×5 k-mesh, light settings) to 30 s (100 k-points, spin-polarised) on 4 vCPUs (Intel Xeon), summing to 3.4 min.", "r²SCAN single point, 9 runs (spin-polarised): from 5 s (24 atoms, 75 k-points, light settings) to 29 s (48 atoms, 40 k-points, light settings) on 16 vCPUs, summing to 2.1 min.", "r²SCAN relaxation (12 atoms, 392 k-points, spin-polarised, 9 steps): 29 s on 16 vCPUs (AMD EPYC).", "r²SCAN single point with band energies, 3 runs (24 atoms, spin-polarised): from 8 s (60 k-points, bands at 12 k-points) to 49 s (160 k-points, bands at 159 k-points) on 16 vCPUs, summing to 95 s.", "r²SCAN+SOC single point with band energies (24 atoms, 60 k-points, bands at 12 k-points): 16 s on 16 vCPUs (AMD EPYC).", "Together these used 86 vCPU-minutes."]}}